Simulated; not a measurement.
{"formula": "Ba2CaPt4Sb3", "space_group": "P-4m2", "property": "orbital make-up of the electronic states", "method": {"name": "r²SCAN+rVV10, with Löwdin's projections of the states", "program": "our DFT code", "known_error": "In our tests on 61 crystals, our DFT code and VASP agreed within 0.05 eV on a centre and 1 point on a share nine times in ten, but another choice of orbitals often changes a share by 10 to 60% of itself, and typically moves a centre by 0.1 eV, or by 0.3 for an early metal's d and 0.7 for a metal's p."}, "notes": ["Our DFT code projects the states on free atoms' orbitals, made orthogonal by Löwdin's method, and our own script averages over energy, so counts and shares are approximate.", "A shell's centre is the mean energy of the middle 80% of its filled states, over all its element's atoms, and its marks are the means around their 10% and 90% points. Its count includes its share of the bonds, so a formally empty shell has one too.", "Energies are from the Fermi level, and states are counted down to −12 eV, or −17 for Ba 5p, Sb 5s and Sb 5p. A shell may have gaps between its marks, so its centre is a mean and needn't be a level. Weight in a distant band can pull a mark far out, and the centre too.", "Densities of states are of both spins, and are converged to about 5%, except beside narrow peaks and in dips. Those at the Fermi level are averaged over about 0.1 eV, so beside a steep edge they take in its tail.", "The rest of the states lies in shells that aren't named, such as most elements' outer s, or in no orbital, as between the atoms. Most metals' empty p shells aren't projected on, so their neighbours' counts and shares take in part of that weight.", "The empty d shells of Ba and Ca are projected on for the shares, and not for the counts.", "The d shells of Ba and Ca are wide enough to take in part of the neighbours' states, so their weight at the Fermi level can be too high.", "These states are calculated without spin–orbit coupling, which would split Ba 5p, Pt 5d and Sb 5p."], "values": {"filled_shells": {"Ba 5p": {"electrons_per_atom": 6.0, "centre_eV": -13.62, "lower_mark_eV": -13.8, "upper_mark_eV": -12.8}, "Pt 5d": {"electrons_per_atom": 9.3, "centre_eV": -3.31, "lower_mark_eV": -4.8, "upper_mark_eV": -1.7}, "Sb 5s": {"electrons_per_atom": 1.7, "centre_eV": -10.0, "lower_mark_eV": -11.1, "upper_mark_eV": -4.4}, "Sb 5p": {"electrons_per_atom": 3.8, "centre_eV": -3.66, "lower_mark_eV": -5.8, "upper_mark_eV": -0.7}}, "states_at_the_fermi_level_per_eV_per_atom": 0.44, "mean_states_per_eV_per_atom_in_ranges_from_the_fermi_level": {"−1.5 to 0 eV": 0.53, "−0.3 to 0 eV": 0.42, "0 to 0.3 eV": 0.41, "0 to 1.5 eV": 0.41}, "shares_at_the_fermi_level_percent": {"Sb 5p": 29, "Pt 5d": 29, "Ba 5d": 21, "Ca 3d": 5, "Sb 5s": 3, "the rest": 14}, "states_at_the_fermi_level_per_eV_per_atom_of_its_element": {"Ba 5d": 0.46, "Ca 3d": 0.2, "Pt 5d": 0.31, "Sb 5s": 0.039, "Sb 5p": 0.43}}, "structure": {"cell": {"a": 4.72, "c": 10.934}, "sites": [["Ba", "2g", 0, 0.5, 0.2638], ["Ca", "1a", 0, 0, 0], ["Pt", "1c", 0.5, 0.5, 0.5], ["Pt", "1d", 0, 0, 0.5], ["Pt", "2g", 0, 0.5, 0.8619], ["Sb", "1b", 0.5, 0.5, 0], ["Sb", "2g", 0, 0.5, 0.6197]], "relaxed_in": "r²SCAN+rVV10", "starting_structure": "a calculated one from the Alexandria database"}, "ground_state": {"method": "r²SCAN+rVV10", "program": "our DFT code", "energy_above_hull_meV_per_atom": 69, "magnetic_order": "none"}, "notes_on_the_results": {"notes": ["Within 1.5 eV of the Fermi level the density of states, per eV and atom and averaged over about 0.1 eV, is highest (0.78) at −0.90 eV. It stays above half of that from −1.38 to +0.18 eV. Within 1.5 eV of the Fermi level it is lowest (0.27) at the upper end of that range."]}, "run_times": {"this_property": ["Our DFT code, r²SCAN+rVV10 single point with density of states, 2 runs (10 atoms, 256 k-points, 1,176-point k-mesh for the density of states): 31 to 60 s each on 16 vCPUs.", "Of these, the runs added for the analysis of the shells (methods run: r²SCAN+rVV10) used 8.3 vCPU-minutes.", "Of these, the runs added for the analysis of the Fermi level (methods run: r²SCAN+rVV10) used 16 vCPU-minutes.", "A calculation may also rest on runs that weren't added for it."]}}